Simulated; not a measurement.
{"formula": "TiPdSi", "space_group": "Pnma", "property": "pair of antisites", "of": {"defect": "Pd and Ti on each other's sites", "charge": 0}, "method": {"name": "r²SCAN supercell, relaxed in a fixed cell", "program": "dft", "known_error": "It wasn't checked against measurement; in our tests larger cells changed it by up to 0.52 eV, and may change it by more where the two atoms aren't neighbours or leave their sites."}, "notes": ["Two nearby atoms of unlike elements, from among Pd, Si and Ti, were exchanged in a supercell of 48 atoms that repeats every 9.7 Å, and all atoms were relaxed in the fixed cell."], "structure": {"cell": {"a": 6.335, "b": 3.767, "c": 7.388}, "sites": [["Ti", "4c", 0.0293, 0.25, 0.1763], ["Pd", "4c", 0.1453, 0.25, 0.5622], ["Si", "4c", 0.2549, 0.25, 0.8741]], "relaxed_in": "r²SCAN", "starting_structure": "a calculated one from the Materials Project"}, "values": {"energy_to_exchange_two_nearby_atoms_eV": 2.31}, "ground_state": {"method": "r²SCAN", "program": "dft", "energy_above_hull_meV_per_atom": 0, "magnetic_order": "none"}, "notes_on_the_results": {"notes": ["The cheapest pair is Pd–Ti (2.94 Å), whose exchange takes 2.31 eV.", "The mean distance to the atoms that were nearest to each site goes from 2.44 to 2.51 Å with Ti on Pd's site (4 Si) and from 2.80 to 2.80 Å with Pd on Ti's site (1 Ti, 4 Pd and 5 Si, which end at 2.55 to 2.97 Å).", "A learned potential (PET-OMat) gave DFT its first guesses, and found no other low minimum by pushing the atoms around this pair, leaving aside any in which it goes back. Also relaxed: Pd–Ti (2.92 Å), 0.08 eV higher; Pd–Si (2.41 Å), 0.37 eV higher; Pd–Ti (3.00 Å), 0.44 eV higher; Pd–Si (2.43 Å), 0.70 eV higher. Part of that comparison is only on the relaxation's coarser k-points. Further pairs were relaxed only with that potential, which puts Pd–Si (2.52 Å), Si–Ti (2.63 Å), Si–Ti (2.65 Å) and Si–Ti (2.75 Å) higher, though it can misrank them."]}, "run_times": {"this_property": ["The learned potential PET-OMat, relaxations of a supercell with an antisite pair (48 atoms, 9 defect positions): 46 s on 16 vCPUs (AMD EPYC).", "r²SCAN relaxation in a fixed cell, 8 runs (48 atoms, 3×3×3 k-mesh): from 33 s (4 steps) to 2.6 min (spin-polarised, 4 steps) on 16 vCPUs (AMD EPYC), summing to 8.2 min.", "r²SCAN single point, 13 runs: from 15 s (12 atoms, 864 k-points) to 8.9 min (48 atoms, 6×6×6 k-mesh, spin-polarised) on 16 vCPUs, summing to 28 min.", "r²SCAN single point (12 atoms, 108 k-points): 10 s on 4 vCPUs (AMD EPYC).", "Together these used 10 vCPU-hours.", "Its runs, timed or not, include those on the perfect crystal."]}}